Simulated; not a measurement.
{"formula": "CdZnO2", "space_group": "Pna2_1", "property": "point defect", "of": {"defect": "Cl on O's site", "site": ["O", "4a", 0.1004, 0.1423, 0.4069]}, "method": {"name": "r²SCAN supercell at one k-point, searched from several starting structures in PBEsol, relaxed in VASP, given its energies by single points in our DFT code, corrected for its size, and set against HSE06's band edges", "program": "VASP 6.6.1 for the supercells' structures, with our DFT code for their energies, our DFT code for the band edges and the permittivity, and pydefect 0.10.1 for the correction", "known_error": "Twenty donors' levels were 0.15 eV from measured ones on average, but the seven deeper than 0.1 eV were 0.4 off and the worst 1.4; formation energies were 0.5 eV off for Schottky and Frenkel pairs, nearly all in halides, and a like calculation of neutral oxygen vacancies was 0.8 eV off. All those tests but the oxygen vacancies' had VASP's energies for the supercells, and not our DFT code's. The cells weren't relaxed again in our DFT code, which would usually change the energies only slightly."}, "notes": ["Only the nearest neighbours are listed, so longer bonds may be left out.", "The remaining notes are on the crystal's structure and ground state.", "The gap of an oxide of Zn, Cd, In or tetravalent Sn in r²SCAN is often half the real one."], "caution": "Some of these results are doubtful; see the notes after them.", "structure": {"cell": {"a": 5.896, "b": 6.891, "c": 5.452}, "sites": [["Cd", "4a", 0.0898, 0.1229, 0], ["Zn", "4a", 0.0765, 0.6266, 0.0028], ["O", "4a", 0.0614, 0.6076, 0.3634], ["O", "4a", 0.1004, 0.1423, 0.4069]], "relaxed_in": "r²SCAN", "starting_structure": "a calculated one from the Alexandria database"}, "values": {"host_band_gap_eV": 1.6, "stable_charges": [1, 0], "further_charges_may_be_stable": true, "transition_levels": [{"charges": "+1/0", "above_valence_band_eV": 1.58, "below_conduction_band_eV": 0.02, "kind": "shallow donor"}], "formation_energy_with_fermi_level_at_valence_band_top_eV": {"+1": -1.48, "0": 0.1}, "formation_energy_with_fermi_level_in_mid_gap_eV": -0.68, "growth_for_these_energies": {"favours_the_defect": "most", "chemical_potentials_from_elements_at_0_K_eV": {"Cl": -2.08, "O": -2.51}, "in_equilibrium_with": ["the phases into which the crystal would decompose, in its place", "elemental Cd", "solid CdO from the Materials Project", "solid Cd₃O₂Cl₂ from the Materials Project"]}}, "ground_state": {"method": "r²SCAN", "program": "our DFT code", "energy_above_hull_meV_per_atom": 41, "magnetic_order": "none"}, "notes_on_the_results": {"notes": ["Charges from +1 to −1 were calculated, in a supercell of 64 atoms whose images lie 10.6 Å apart. There, at one mean-value k-point, away from Γ, VASP relaxed eleven defect structures with PBEsol, and then, with r²SCAN, the best at each charge that the defect held. A relaxation stops, often at its first step in the second functional, once it is predicted to gain under 4 meV more in the first or 8 meV in the second, and that gain is counted. One that runs out of steps may have up to 50 meV left. The size correction (after Kumagai and Oba) uses a static permittivity of 10.1 to 11.1 by axis, from our DFT code's perturbation theory with r²SCAN. That functional gives this crystal a direct gap of only 0.48 eV, so the permittivity is a rough one, from a coarse k-mesh that avoids the points of high symmetry. Of two sites it is on the one that is lowest at a charge of +1, by 0.11 eV in PBEsol. Its other charges were started only there, and on another site its levels may differ.", "Aligned by the mean electrostatic potential, HSE06's valence-band top lies 0.81 eV below r²SCAN's, and its conduction-band bottom 0.32 eV above r²SCAN's, whose gap is 0.47 eV with the supercell's settings. Unless it is said below, a deep level stays put while those edges move, so its depth changes by that edge's shift.", "The formation energies and levels are from single points in our DFT code with r²SCAN, at the same k-point, on the structures that VASP relaxed: the perfect cell's and the defect's at a charge of +1. The elements' energies are our DFT code's too, as the chemical potentials are. The structures, the spins, the orbitals that decide which states count and the band masses are VASP's. So are r²SCAN's own gap and band edges above.", "The level (+1/0) is shallow: no deeper state of its electron was found by a search that began in PBEsol, and a hydrogen-like model with a calculated band mass of 0.13 free-electron masses binds it by roughly 0.017 eV.", "At a charge of +1, it has 2 Zn at 2.40 Å and 2 Cd at 2.59 to 2.62 Å, where O had 2 Zn at 1.98 Å and 2 Cd at 2.21 Å.", "These energies put the crystal 41 meV per atom above its competing phases of other formulas, so it is taken as level with them, which narrows the chemical potentials' range or fixes them.", "At a charge of −1 the extra electrons spread widely from each of the search's usual starting structures that settled in PBEsol, whose conduction band lies too low. So four distorted starting structures were relaxed again at a k-point where that band lies 0.91 eV higher. None gave a settled structure with those electrons localised in the gap. A DX centre isn't ruled out.", "Cl₂ and O₂ are taken as no richer than at 1000 K and 1 bar, and all else is at 0 K. With the Fermi level less than 1.48 eV above the valence-band top its energy is below zero, so it would form until it had pushed the Fermi level back. The supercell's shape and volume were held, and the strain around this Cl reaches its images, so the formation energies may be too high or too low.", "The remaining notes are on the crystal's structure and ground state.", "Learned potentials relaxed some other structures of this formula and put them higher, and DFT didn't calculate them, so one may still be lower."]}, "run_times": {"this_property": ["Our DFT code, r²SCAN single point (16 atoms, 48 k-points): 11 s on 4 vCPUs (AMD EPYC).", "Our DFT code, HSE06 single point (16 atoms, 90 k-points): 1.8 min on 16 vCPUs (AMD EPYC).", "Our DFT code, r²SCAN single point with band energies (16 atoms, 108 k-points, bands at 4 k-points): 20 s on 4 vCPUs (AMD EPYC).", "Our DFT code, r²SCAN DFPT permittivity and Born charges with their ground state (16 atoms, 32 k-points): 2.6 min on 16 vCPUs (AMD EPYC).", "Our DFT code, r²SCAN DFPT Γ-point phonons with their ground state (16 atoms, 32 k-points): 14 min on 16 vCPUs (AMD EPYC).", "pydefect, finite-size charge corrections, 10 runs: 1 to 3 s each on 4 vCPUs, summing to 20 s.", "Our DFT code, r²SCAN single point, 2 runs (64 atoms, 1 k-point): 25 s and 46 s (charged cell) on 4 vCPUs (Intel Xeon).", "Its runs, timed or not, include those on the perfect crystal, and any on an element, but not those behind its hull of competing phases."]}}